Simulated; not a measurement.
{"formula": "Sr3Al4Ge2", "space_group": "P-62m", "property": "electric field gradients and quadrupole couplings", "method": {"name": "r²SCAN", "program": "dft", "known_error": "In our tests on 74 crystals, 83 quadrupole couplings of various elements lay typically 10% from the measured ones, and within 25% four times in five, though small ones can be far off."}, "notes": ["The gradients are for atoms at rest. Vzz is the tensor's principal value of largest size. A coupling is the size of eQVzz/h, for the isotope's tabulated quadrupole moment Q (Stone, IAEA, INDC(NDS)-0833, 2021). A site's number counts its element's sites in the structure's order."], "caution": "Some of these results are doubtful; see the notes after them.", "values": {"sites": {"Sr": {"Vzz_1e21_V_per_m2": 3.8, "asymmetry": 0.34, "isotope": "87Sr", "quadrupole_coupling_size_MHz": 28.0, "highest_NQR_line_MHz": 4.63}, "Al1": {"Vzz_1e21_V_per_m2": 1.1, "asymmetry": 0.0, "Vzz_axis": "along c", "isotope": "27Al", "quadrupole_coupling_size_MHz": 3.89, "highest_NQR_line_MHz": 1.17}, "Al2": {"Vzz_1e21_V_per_m2": 0.14, "asymmetry": 0.15, "Vzz_axis": "at right angles to c", "isotope": "27Al", "quadrupole_coupling_size_MHz": 0.497, "highest_NQR_line_MHz": 0.148}, "Ge": {"Vzz_1e21_V_per_m2": -16.2, "asymmetry": 0.0, "isotope": "73Ge", "quadrupole_coupling_size_MHz": 76.9, "highest_NQR_line_MHz": 12.8}}}, "structure": {"cell": {"a": 7.282, "c": 4.711}, "sites": [["Sr", "3f", 0.4273, 0, 0], ["Al", "1a", 0, 0, 0], ["Al", "3g", 0.7686, 0, 0.5], ["Ge", "2d", "1/3", "2/3", 0.5]], "relaxed_in": "r²SCAN", "starting_structure": "a calculated one from the Alexandria database"}, "ground_state": {"method": "r²SCAN", "program": "dft", "energy_above_hull_meV_per_atom": 94, "magnetic_order": "none"}, "notes_on_the_results": {"notes": ["At Al2, a coarser mesh of k-points changes the gradient by 8%.", "By Löwdin's projections, Al1's p orbital along the axis of Vzz holds 0.65 electrons, and the two across it 0.77 each on average; Al2's p orbital along the axis of Vzz holds 0.67 electrons, and the two across it 0.66 each on average. These counts move charge from anions to cations, so they compare only between sites with like neighbours, and to about 0.03 electron. In our tests an imbalance of under 0.2 electron followed the gradient poorly.", "At Sr and Ge, a coarser mesh of k-points may change the gradient by up to a quarter, or by 0.04 × 10²¹ V/m² where it is small."]}, "run_times": {"this_property": ["r²SCAN single point with electric field gradients (9 atoms, 2,057 k-points): 12 s on 16 vCPUs (AMD EPYC).", "r²SCAN single point with electric field gradients (9 atoms, 1,134 k-points): 23 s on 4 vCPUs (AMD EPYC).", "r²SCAN single point (9 atoms, 539 k-points): 20 s on 4 vCPUs (AMD EPYC).", "Together these used 6.1 vCPU-minutes."]}}